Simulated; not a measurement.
{"formula": "KCoHfSe3", "space_group": "P2_1/m", "property": "effective masses", "method": {"name": "r²SCAN without spin–orbit coupling or phonons, as the bare bands' conductivity masses, averaged over each edge's carriers at 300 K", "program": "The DFT code and BoltzTraP2 26.3.1", "known_error": "We have no test on magnets or on bands as narrow as its holes', whose masses depend strongly on the functional, and whose real carriers often hop as small polarons."}, "notes": ["A carrier's mass is the harmonic mean over directions.", "The distance to the next band is the least at one k-point, among the states within 0.1 eV of the edge.", "The moments are held in their order, which a real crystal may have lost at 300 K. Another order, even of nearly the same energy, can halve or double a heavy mass.", "Values are capped at 50 mₑ. A heavier mass is only rough, and the interpolation's noise can make it far too light.", "Coordinates of k are in the reciprocal axes of the conventional cell.", "The remaining notes are on the crystal's structure and ground state.", "r²SCAN's large moments can open a gap in a chalcogenide or pnictide of Fe, Co or Ni that is really a metal, as FeSe is, though a real gap may also be over twice as wide.", "r²SCAN can choose the wrong magnetic order, or give one to a crystal that really has none."], "caution": "Some of these results are doubtful; see the notes after them.", "structure": {"cell": {"a": 8.768, "b": 3.83, "c": 9.566, "beta": 112.06}, "sites": [["K", "2e", 0.2268, 0.25, 0.251], ["Co", "2e", 0.081, 0.25, 0.602], ["Hf", "2e", 0.6912, 0.25, 0.1674], ["Se", "2e", 0.1112, 0.25, 0.8636], ["Se", "2e", 0.536, 0.25, 0.8553], ["Se", "2e", 0.7778, 0.25, 0.4605]], "relaxed_in": "r²SCAN", "starting_structure": "a calculated one from the Alexandria database"}, "values": {"electron_mass_mₑ": 0.64, "electron_masses_by_direction_mₑ": {"along b": 0.29, "at 6° from the normal to the bc plane": 1.1, "at 6° from c": 3.4}, "electron_density_of_states_mass_mₑ": 0.97, "effective_density_of_conduction_states_at_300_K_per_cm3": 2.4e+19, "conduction_bottom_at": "zone-boundary point k = (0, 0, 0.5)", "distance_to_the_next_conduction_band_of_its_spin_eV": 0.24, "hole_mass_mₑ": 3.0, "hole_masses_by_direction_mₑ": {"along b": 1.6, "along [101]": 2.8, "at 5° from [10−1]": "over 50"}, "hole_density_of_states_mass_mₑ": 7.3, "effective_density_of_valence_states_at_300_K_per_cm3": 5e+20, "valence_top_at": "near k = (0, 0.1, 0)", "distance_to_the_next_valence_band_of_its_spin_eV": 0.29}, "ground_state": {"method": "r²SCAN", "program": "dft", "energy_above_hull_meV_per_atom": 0, "magnetic_order": "antiferromagnetic"}, "notes_on_the_results": {"notes": ["The valence band comes within 0.02 eV of its top at a point near k = (0.44, 0.1, −0.44) too.", "Holes, whose edge lies at a point near k = (0, 0.1, 0): 1.60 mₑ along b, 2.82 along [101] and 100 at 5° from [10−1], with a harmonic mean of 3.02. Their band comes within 0.02 eV of that edge at a point near k = (0.44, 0.1, −0.44). Their density-of-states mass, with all bands and valleys, is 7.35 mₑ. At the edge's own wavevector, the next band of its spin lies 0.68 eV lower. Among the states within 0.1 eV of the edge, that vertical distance falls to about 0.29 eV.", "The gap of these bands, 0.67 eV, is well under HSE06's, 1.16, but HSE06 can overstate the gaps of such compounds, so either may be the nearer.", "The remaining notes are on the crystal's structure and ground state.", "Against the structure on which the magnetic orders were first compared, the lowest one's relaxation strains the crystal by up to 1.2% and shifts atoms by up to 0.14 Å."]}, "run_times": {"this_property": ["r²SCAN single point with band energies, 7 runs (12 atoms, 144 k-points, spin-polarised): from 48 s (bands at 1 k-point) to 2.9 min (bands at 257 k-points) on 16 vCPUs (Intel Xeon), summing to 15 min.", "BoltzTraP2, band interpolation and Boltzmann transport (12 atoms, 8 bands, 766 irreducible k-points): 27 s on 4 vCPUs (AMD EPYC).", "Together these used 4.1 vCPU-hours."]}}